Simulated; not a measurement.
{"formula": "ZrB12", "space_group": "Fm-3m", "property": "relaxed structure and ground state", "method": {"name": "SCAN", "program": "VASP 6.6.1", "in_general": "The crystal is relaxed with density functional theory in VASP, a plane-wave PAW code, using SCAN, a meta-GGA functional, with spin. DFT starts from a learned potential's guess (PET-MAD or PET-OMat) where that lies near the starting structure, and from the starting structure too where the guess goes far. A few collinear magnetic orders are tried wherever a moment survives, and the relaxation keeps the starting symmetry unless such an order lowers it. All this is at 0 K, for perfectly ordered crystals, without zero-point energy, spin–orbit coupling, a Hubbard U or long-range dispersion forces. VASP gives the energies, forces and stresses, and our own optimiser moves the atoms and the cell, with the stress corrected for the finite cutoff."}, "structure": {"cell": {"a": 7.378}, "sites": [["Zr", "4a", 0, 0, 0], ["B", "48i", 0.5, 0.1698, 0.1698]], "relaxed_in": "SCAN", "starting_structure": "a measured one from the Crystallography Open Database", "before_relaxation": {"space_group": "Fm-3m", "cell": {"a": 7.408}, "sites": [["Zr", "4a", 0, 0, 0], ["B", "48i", 0.5, 0.1698, 0.1698]]}}, "values": {"volume_Å3_per_atom": 7.73, "density_g_per_cm3": 3.65, "formation_energy_eV_per_atom": -0.239, "band_gap_eV": 0.0, "magnetic_order": "none"}, "measured": ["Measured at 293 K: a = 7.408 Å (Zeitschrift für Kristallographie - New Crystal Structures 217, 301, 2002; COD 8100741). The relaxed volume is 1.2% smaller. In the measured cell, the relaxed fractional coordinates put every atom within 0.01 Å of its measured place."], "notes_on_the_results": {"notes": ["Relaxed ZrB₁₂: space group Fm-3m, 13 atoms in the primitive cell, 7.73 Å³ per atom, 3.65 g/cm³", "Neighbours: Zr has 24 B at 2.74 Å. B has 5 B (1 at 1.67 and 4 at 1.77 Å) and 2 Zr at 2.74 Å.", "Formation energy: −0.239 eV per atom, from ω-Zr (space group P6/mmm; SCAN puts this form 15 meV per atom lower than hcp Zr) and α-rhombohedral B (space group R-3m).", "Magnetism: no moments survive from a start with parallel spins.", "Band gap (SCAN): none, so it is a metal. The density of states at the Fermi level, averaged over about 0.1 eV, is 0.10 per eV per atom."]}, "run_times": {"this_calculation": ["VASP, SCAN single point, 2 runs (13 atoms): 2.8 min (8×8×8 k-mesh) and 21 min (4×4×4 k-mesh, spin-polarised, light settings) on 4 vCPUs (AMD EPYC).", "The learned potential PET-OMat, finite-difference Hessian to precondition DFT's relaxation (13 atoms): 13 s on 4 vCPUs (AMD EPYC).", "VASP, SCAN relaxation (13 atoms, 6×6×6 k-mesh, 3 steps): 3.3 min on 4 vCPUs (AMD EPYC).", "VASP, SCAN single point with band energies (13 atoms, 432 k-points, bands at 51 k-points): 3.6 min on 4 vCPUs (AMD EPYC).", "Together these used 2.1 vCPU-hours."]}}